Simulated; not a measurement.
{"formula": "CdPtRh2O6", "space_group": "Cmmm", "property": "relaxed structure and formation energy", "method": {"name": "r²SCAN", "program": "dft", "known_error": "On oxides and halides in our tests, it missed measured formation enthalpies by 0.07 eV per atom and volumes by 1% on average. Its competing phases and elements may have used any of our builds. Put on one zero, their energies agreed within 0.13 meV per atom in nine of ten, but about one magnetic run in fifty ended in another state."}, "notes": ["A learned potential took the relaxation's first steps, and DFT finished it. No distortion of lower symmetry was looked for, except any that an order of spins or orbitals brings, so the crystal may be unstable against one.", "The values with spin–orbit coupling rest on a further run, with no atom moved and the spins started along c. All the others leave it out.", "The hull is built from a list of measured and predicted phases of these elements, in the same method. Most of those were relaxed by a learned potential and then loosely by DFT, which in a few left the potential's cell as it was.", "In our tests the cohesive energies of 22 transition metals missed by 0.4 eV per atom on average, and a compound carries its elements' errors in proportion.", "The states at the Fermi level are averaged over about 0.1 eV.", "A label such as O1 counts that element's sites, in the structure's order.", "The formation energy is relative to hcp Cd, fcc Pt, fcc Rh and O₂ molecules.", "Our list of phases has no other structure of this formula, so none was compared.", "Without a U, r²SCAN can turn an insulating oxide or halide with moments into a metal.", "The magnetic orders were compared without spin–orbit coupling, which is strong on Rh, and can change which is lowest.", "r²SCAN can give a metal moments that are too large, or that the real one lacks, and can choose the wrong order."], "values": {"formation_energy_eV_per_atom": -0.964, "energy_above_hull_meV_per_atom": 0, "cohesive_energy_eV_per_atom": 4.43, "band_gap_eV": 0.0, "states_at_fermi_level_per_eV_per_atom": 0.39, "unenhanced_sommerfeld_coefficient_mJ_per_K2_per_mol_of_atoms": 0.91, "density_g_per_cm3": 8.84, "volume_Å3_per_atom": 11.44, "magnetic_order": "ferromagnetic", "kind_of_order_is_decided_in_this_method": true, "net_moment_μB_per_formula_unit": 1.52, "formation_energy_with_spin_orbit_eV_per_atom": -0.968, "band_gap_with_spin_orbit_eV": 0.0, "states_at_fermi_level_with_spin_orbit_per_eV_per_atom": 0.41, "dimensions_of_bonding": 3, "is_polar": false, "nearest_neighbours_Å": {"Pt–O": 1.96, "Rh–O": 1.99, "Cd–O": 2.31}, "neighbours": {"Cd": "8 O (4 at 2.31 and 4 at 2.55 Å) and 2 Cd at 3.11 Å", "Pt": "4 O at 1.96 Å [PtO₄ square, angles 86 to 94°]", "Rh": "6 O (2 at 1.99 and 4 at 2.01 Å) [RhO₆ octahedron, angles 78 to 102°]", "O1": "2 Rh at 1.99 Å (130° apart) and 2 Cd at 2.31 Å", "O2": "1 Pt at 1.96 Å, 2 Rh at 2.01 Å and 1 Cd at 2.55 Å"}, "shortest_distances_of_other_pairs_Å": {"Pt–Pt": 3.11, "Rh–Rh": 3.11, "Cd–Rh": 3.49, "Pt–Rh": 3.49, "Cd–Pt": 3.59}, "lowest_mixture_of_other_formulas": [{"formula": "CdRh2O4", "space_group": "Fd-3m", "share_of_atoms": 0.467, "formation_energy_eV_per_atom": -1.05, "structure_is_from": "the Materials Project"}, {"formula": "CdPt3O6", "space_group": "Cmmm", "share_of_atoms": 0.333, "formation_energy_eV_per_atom": -0.839, "structure_is_from": "the Materials Project"}, {"formula": "RhO2", "space_group": "P4_2/mnm", "share_of_atoms": 0.2, "formation_energy_eV_per_atom": -0.956, "structure_is_from": "the Materials Project"}], "energy_above_that_mixture_meV_per_atom": -3}, "structure": {"cell": {"a": 7.185, "b": 10.237, "c": 3.112}, "sites": [["Cd", "2a", 0, 0, 0], ["Pt", "2b", 0.5, 0, 0], ["Rh", "4f", 0.25, 0.25, 0.5], ["O", "4j", 0, 0.1673, 0.5], ["O", "8p", 0.1988, 0.3688, 0]], "relaxed_in": "r²SCAN", "before_relaxation": {"source": "a calculated one, made by putting other elements into a structure from the Materials Project or the Crystallography Open Database and relaxing it with the learned potential PET-OMat", "space_group": "Cmmm", "cell": {"a": 7.252, "b": 10.308, "c": 3.147}, "sites": [["Cd", "2a", 0, 0, 0], ["Pt", "2b", 0.5, 0, 0], ["Rh", "4f", 0.25, 0.25, 0.5], ["O", "4j", 0, 0.1675, 0.5], ["O", "8p", 0.1992, 0.3687, 0]]}}, "notes_on_the_results": {"notes": ["Through its 8 O, Cd shares edges with 2 Cd, 2 Pt and 8 Rh. Through its 4 O, Pt shares edges with 2 Cd, and corners with 8 Rh. Through its 6 O, Rh shares edges with 4 Cd and 2 Rh, and corners with 4 Pt and 2 Rh (Rh–O–Rh 130°)."]}, "run_times": {"relaxation_and_ground_state": ["The learned potential PET-MAD, first guess at the structure, which DFT may not use (10 atoms): 15 s on 4 vCPUs (AMD EPYC).", "r²SCAN single point, 11 runs: from 8 s (10 atoms, 150 k-points, light settings) to 37 s (20 atoms, 90 k-points, spin-polarised, light settings) on 4 vCPUs (Intel Xeon), summing to 3.9 min.", "r²SCAN single point, 6 runs (spin-polarised): from 6 s (20 atoms, 75 k-points, light settings) to 24 s (20 atoms, 512 k-points) on 16 vCPUs, summing to 92 s.", "r²SCAN relaxation, 8 runs (spin-polarised): from 17 s (10 atoms, 336 k-points, 6 steps) to 1.9 min (40 atoms, 96 k-points, 6 steps) on 16 vCPUs, summing to 6.5 min.", "r²SCAN single point with band energies (10 atoms, 1,024 k-points, bands at 322 k-points, spin-polarised): 14 s on 16 vCPUs (AMD EPYC).", "r²SCAN single point with density of states (10 atoms, 150 k-points, 1,200-point k-mesh for the density of states, spin-polarised): 9 s on 16 vCPUs (AMD EPYC).", "r²SCAN+SOC single point with density of states (10 atoms, 150 k-points, 1,200-point k-mesh for the density of states): 48 s on 16 vCPUs (Intel Xeon).", "Together these used 2.7 vCPU-hours."]}}